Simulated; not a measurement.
{"formula": "Co2Te2BrCl", "space_group": "Pmm2", "property": "magnetic ground state among collinear orders", "method": {"name": "r²SCAN+rVV10", "program": "dft", "known_error": "On oxides and halides that come out as metals without a U in our tests, it told rightly whether a magnet has a net moment or is an antiferromagnet in 25 of 44, and gave moments to 32 of 38 that have no magnetic order. Its competing phases and elements may have used any of our builds. Put on one zero, their energies agreed within 0.13 meV per atom in nine of ten, but about one magnetic run in fifty ended in another state."}, "notes": ["The moments are spins alone, and a site's is that within a sphere whose radius is about 0.4 of its atom's shortest bond.", "A label such as Co1 counts that element's sites, in the structure's order.", "The values with spin–orbit coupling rest on a further run, with no atom moved and the spins started along c. All the others leave it out.", "Plain r²SCAN's moments in the antiferromagnetic metals that we tested were about right where the measured ones are large, but 1 to 2 μB too high where those are about 2 μB or less. Plain r²SCAN also gives moments, small or large, to many metals that have no magnetic order.", "Without a U, r²SCAN+rVV10 can turn an insulating oxide or halide with moments into a metal."], "caution": "Some of these results are doubtful; see the notes after them.", "values": {"magnetic_order": "antiferromagnetic", "kind_of_order_is_decided_in_this_method": true, "net_moment_μB_per_formula_unit": 0.0, "site_moments_μB": {"Co1": [0.51, -0.51], "Co2": [0.49, -0.49], "Te1": [0.04, -0.04], "Te2": [0.04, -0.04]}, "with_spin_orbit": {"sizes_of_spin_moments_μB": {"Co": 0.52}}, "without_it_on_the_same_k_points": {"sizes_of_spin_moments_μB": {"Co": 0.52}}, "list_of_orders": [{"order": "the ground state's order (spins opposed in all of the Co1–Co1 pairs at 3.56 Å, half of the Co1–Co2 pairs at 3.86 Å, half at 5.91 Å and all of the Co1–Co1 pairs at 7.29 Å)", "energy_meV_per_magnetic_atom": -10.2}, {"order": "spins opposed in all of the Co1–Co1 pairs at 3.56 Å, half of the Co1–Co2 pairs at 3.86 Å, half at 5.91 Å and none of the Co1–Co1 pairs at 7.29 Å", "energy_meV_per_magnetic_atom": -9.9}, {"order": "spins opposed in none of the Co1–Co1 pairs at 3.56 Å, all of the Co1–Co2 pairs at 3.86 Å, none at 5.91 Å and all of the Co1–Co1 pairs at 7.29 Å", "energy_meV_per_magnetic_atom": -5.4}, {"order": "parallel spins (0.3 μB on Co)", "energy_meV_per_magnetic_atom": 0}]}, "structure": {"cell": {"a": 3.558, "b": 5.152, "c": 7.286}, "sites": [["Co", "1a", 0, 0, 0], ["Co", "1d", 0.5, 0.5, 0.3099], ["Te", "1b", 0, 0.5, 0.0695], ["Te", "1c", 0.5, 0, 0.2407], ["Br", "1b", 0, 0.5, 0.5333], ["Cl", "1c", 0.5, 0, 0.7957]], "relaxed_in": "r²SCAN+rVV10", "starting_structure": "a calculated one, made by putting other elements into a structure from the Materials Project or the Crystallography Open Database and relaxing it with the learned potential PET-OMat"}, "ground_state": {"method": "r²SCAN+rVV10", "program": "dft", "energy_above_hull_meV_per_atom": 154}, "notes_on_the_results": {"notes": ["By their coarse meshes of k-points, the list's energies can be several meV off.", "The crystal's relaxation moved far from the starting structure.", "Spins are opposed in all of the Co1–Co1 pairs at 3.56 Å and in all of the Co2–Co2 pairs at 3.56 Å. The pairs that Te bridges at over 140° are Co–Te–Co at 5.15 Å (158°), all parallel.", "This is the lowest state found from 21 collinear starts. The list's distances and energies, per Co, are from rougher runs with fewer k-points, on the structure relaxed from parallel spins. With the two compared states relaxed and with the full k-points, this state lies 10.7 meV per Co below parallel spins. The list leaves out further states, from −4.7 up.", "In its magnetic order, a distortion shifts atoms by up to 0.01 Å, which is averaged out in the structure that is given."]}}